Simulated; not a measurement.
{"formula": "CaAu12", "space_group": "I4/mmm", "property": "orbital make-up of the electronic states", "method": {"name": "r²SCAN, with Löwdin's projections of the states", "program": "our DFT code", "known_error": "In our tests on 61 crystals, our DFT code and VASP agreed within 0.05 eV on a centre and 1 point on a share nine times in ten, but another choice of orbitals often changes a share by 10 to 60% of itself, and typically moves a centre by 0.1 eV, or by 0.3 for an early metal's d and 0.7 for a metal's p."}, "notes": ["Our DFT code projects the states on free atoms' orbitals, made orthogonal by Löwdin's method, and our own script averages over energy, so counts and shares are approximate.", "A shell's centre is the mean energy of the middle 80% of its filled states, over all its element's atoms, and its marks are the means around their 10% and 90% points. Its count includes its share of the bonds, so a formally empty shell has one too.", "Energies are from the Fermi level, and states are counted down to −12 eV. A shell may have gaps between its marks, so its centre is a mean and needn't be a level. Weight in a distant band can pull a mark far out, and the centre too.", "Densities of states are of both spins, and are converged to about 5%, except beside narrow peaks and in dips. Those at the Fermi level are averaged over about 0.1 eV, so beside a steep edge they take in its tail.", "The empty d shell of Ca is projected on for the shares, and not for the counts.", "The d shell of Ca is wide enough to take in part of the neighbours' states, so its weight at the Fermi level can be too high.", "These states are calculated without spin–orbit coupling, which would split Au 5d."], "caution": "Some of these results are doubtful; see the notes after them.", "values": {"filled_shells": {"Au 5d": {"electrons_per_atom": 9.8, "centre_eV": -4.27, "lower_mark_eV": -6.3, "upper_mark_eV": -2.4}}, "states_at_the_fermi_level_per_eV_per_atom": 0.23, "mean_states_per_eV_per_atom_in_ranges_from_the_fermi_level": {"−1.5 to 0 eV": 0.27, "−0.3 to 0 eV": 0.25, "0 to 0.3 eV": 0.25, "0 to 1.5 eV": 0.3}, "shares_at_the_fermi_level_percent": {"Au 5d": 28, "Ca 3d": 7, "the rest": 65}, "states_at_the_fermi_level_per_eV_per_atom_of_its_element": {"Ca 3d": 0.2, "Au 5d": 0.071}}, "structure": {"cell": {"a": 9.345, "c": 5.716}, "sites": [["Ca", "2a", 0, 0, 0], ["Au", "8f", 0.25, 0.25, 0.25], ["Au", "8i", 0.3449, 0, 0], ["Au", "8j", 0.2837, 0.5, 0]], "relaxed_in": "r²SCAN", "starting_structure": "a calculated one from the Alexandria database"}, "ground_state": {"method": "r²SCAN", "program": "our DFT code", "energy_above_hull_meV_per_atom": 30, "magnetic_order": "none"}, "notes_on_the_results": {"notes": ["Within 1.5 eV of the Fermi level the density of states, per eV and atom and averaged over about 0.1 eV, is highest (0.38) at +1.45 eV. Within 1.5 eV of the Fermi level it is lowest (0.23) at the Fermi level.", "The rest of the states lies in shells that aren't named, such as most elements' outer s, or in no orbital, as between the atoms. At the Fermi level it is so large that the named shells are a poor description. Most metals' empty p shells aren't projected on, so their neighbours' counts and shares take in part of that weight."]}, "run_times": {"this_property": ["Our DFT code, r²SCAN single point with density of states, 2 runs (13 atoms, 7×7×7 k-mesh, 14×14×14 k-mesh for the density of states): 28 to 29 s each on 16 vCPUs (AMD EPYC).", "Of these, the runs added for the analysis of the shells (methods run: r²SCAN) used 7.7 vCPU-minutes.", "Of these, the runs added for the analysis of the Fermi level (methods run: r²SCAN) used 7.5 vCPU-minutes.", "A calculation may also rest on runs that weren't added for it."]}}